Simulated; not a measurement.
{"formula": "C7H3AsF8N4S3", "space_group": "P-1", "property": "relaxed structure and formation energy", "method": {"name": "r²SCAN+rVV10", "program": "dft", "known_error": "On molecular and organic crystals with hydrogen in our tests, none with a Hubbard U, it put 14 formation energies 0.1 eV per atom below their measured enthalpies, and made volumes 5% too small, on average. Its competing phases and elements may have used any of our builds. Put on one zero, their energies agreed within 0.13 meV per atom in nine of ten, but about one magnetic run in fifty ended in another state."}, "notes": ["The hull is built from a list of measured and predicted phases of these elements, in the same method. Most of those were relaxed by a learned potential and then loosely by DFT, which in a few left the potential's cell as it was.", "The cohesive energy is relative to free atoms, and not to free molecules.", "An organic compound can lie far above the hull and still keep, since its bonds change only over high barriers.", "The groups are judged by their atoms' distances, and leave out bonds to metals.", "A label such as C1 counts that element's sites, in the structure's order.", "Our list of phases has no other structure of this formula, so none was compared."], "caution": "Some of these results are doubtful; see the notes after them.", "values": {"formation_energy_eV_per_atom": -0.676, "energy_above_hull_meV_per_atom": 275, "cohesive_energy_eV_per_atom": 4.5, "band_gap_eV": 1.66, "gap_is_direct": false, "least_direct_gap_eV": 1.72, "density_g_per_cm3": 2.35, "volume_Å3_per_atom": 12.67, "magnetic_order": "none", "covalent_groups_of_non_metals_per_formula_unit": {"C7H3F2N4S3": 1, "AsF6": 1}, "dimensions_of_bonding": 0, "is_polar": false, "nearest_neighbours_Å": {"C–H": 1.08, "C–N": 1.32, "C–F": 1.34, "C–C": 1.38, "N–S": 1.53, "As–F": 1.73}, "neighbours": {"C1, C3 and C6": "1 H at 1.08 Å and 2 C at 1.38 to 1.39 Å (C–C–C 118 to 121°)", "C2 and C7": "1 F at 1.34 Å and 2 C at 1.38 to 1.40 Å", "C4": "3 C (2 at 1.40 and 1 at 1.47 Å)", "C5": "2 N at 1.32 Å (129° apart) and 1 C at 1.47 Å", "H1, H2 and H3": "1 C at 1.08 Å", "As": "6 F (1 at 1.73, 3 at 1.74 and 2 at 1.75 Å) [AsF₆ octahedron]", "N1 and N3": "1 C at 1.32 Å and 1 S at 1.53 to 1.54 Å (C–N–S 145 to 150°)", "N2 and N4": "2 S at 1.56 to 1.58 Å (143 to 149° apart)", "S1, S2 and S3": "2 N at 1.53 to 1.58 Å (117 to 123° apart)", "F1, F3, F4, F5, F6 and F7": "1 As at 1.73 to 1.75 Å", "F2 and F8": "1 C at 1.34 Å"}, "lowest_mixture_of_other_formulas": [{"formula": "C", "share_of_atoms": 0.238}, {"formula": "NH4(HF)3F", "space_group": "R3c", "share_of_atoms": 0.198, "formation_energy_eV_per_atom": -1.365, "structure_is_from": "the Materials Project"}, {"formula": "CF4", "space_group": "C2/c", "share_of_atoms": 0.158, "formation_energy_eV_per_atom": -2.036, "structure_is_from": "the Materials Project"}, {"formula": "AsF3", "space_group": "Pna2_1", "share_of_atoms": 0.154, "formation_energy_eV_per_atom": -2.296, "structure_is_from": "the Materials Project"}, {"formula": "N2", "space_group": "P4_2/mnm", "share_of_atoms": 0.137, "formation_energy_eV_per_atom": -0.047, "structure_is_from": "the Materials Project"}, {"formula": "S", "share_of_atoms": 0.115}], "energy_above_that_mixture_meV_per_atom": 275}, "structure": {"cell": {"a": 6.501, "b": 7.825, "c": 14.146, "alpha": 84.61, "beta": 83.39, "gamma": 67.32}, "sites": [["C", "2i", -0.0106, 0.2197, 0.4601], ["C", "2i", 0.0159, 0.2144, 0.5558], ["C", "2i", 0.1379, 0.2661, 0.3943], ["C", "2i", 0.1869, 0.252, 0.5895], ["C", "2i", 0.2149, 0.2444, 0.6918], ["C", "2i", 0.3088, 0.3086, 0.4238], ["C", "2i", 0.3295, 0.3004, 0.5202], ["H", "2i", 0.1442, 0.813, 0.5621], ["H", "2i", 0.1191, 0.2706, 0.3189], ["H", "2i", 0.422, 0.3501, 0.3737], ["As", "2i", 0.272, 0.7443, 0.828], ["N", "2i", 0.0288, 0.3195, 0.7477], ["N", "2i", 0.083, 0.3283, 0.9355], ["N", "2i", 0.423, 0.161, 0.7154], ["N", "2i", 0.4747, 0.8418, 0.1019], ["S", "2i", 0.0674, 0.6353, 0.1487], ["S", "2i", 0.3212, 0.2539, 0.9715], ["S", "2i", 0.4084, 0.8952, 0.2092], ["F", "2i", -0.0017, 0.7578, 0.8548], ["F", "2i", 0.1229, 0.8346, 0.3806], ["F", "2i", 0.2044, 0.9569, 0.878], ["F", "2i", 0.2012, 0.8588, 0.7183], ["F", "2i", 0.3445, 0.631, 0.938], ["F", "2i", 0.3409, 0.5308, 0.7786], ["F", "2i", 0.454, 0.2699, 0.1995], ["F", "2i", 0.4867, 0.3483, 0.5499]], "relaxed_in": "r²SCAN+rVV10", "before_relaxation": {"source": "a measured one from the Crystallography Open Database", "space_group": "P-1", "cell": {"a": 6.657, "b": 7.978, "c": 14.327, "alpha": 85.89, "beta": 83.38, "gamma": 66.6}, "sites": [["C", "2i", 0.0003, 0.2214, 0.4633], ["C", "2i", 0.0285, 0.2148, 0.5579], ["C", "2i", 0.1435, 0.2669, 0.3991], ["C", "2i", 0.1947, 0.2509, 0.5908], ["C", "2i", 0.2241, 0.2432, 0.6926], ["C", "2i", 0.3095, 0.3069, 0.4281], ["C", "2i", 0.3316, 0.2979, 0.523], ["H", "2i", 0.1148, 0.8048, 0.5571], ["H", "2i", 0.1273, 0.2706, 0.3339], ["H", "2i", 0.4061, 0.3399, 0.3838], ["As", "2i", 0.272, 0.7431, 0.8295], ["N", "2i", 0.0408, 0.3209, 0.7481], ["N", "2i", 0.0911, 0.3266, 0.934], ["N", "2i", 0.4293, 0.1585, 0.7138], ["N", "2i", 0.4725, 0.8453, 0.1056], ["S", "2i", 0.0542, 0.6342, 0.1491], ["S", "2i", 0.326, 0.2494, 0.968], ["S", "2i", 0.4062, 0.8968, 0.2118], ["F", "2i", 0.0068, 0.7611, 0.8541], ["F", "2i", 0.106, 0.8327, 0.3795], ["F", "2i", 0.2056, 0.9537, 0.8748], ["F", "2i", 0.2124, 0.8437, 0.7215], ["F", "2i", 0.334, 0.6425, 0.938], ["F", "2i", 0.3424, 0.5321, 0.7843], ["F", "2i", 0.4616, 0.2758, 0.1956], ["F", "2i", 0.4879, 0.3436, 0.5522]]}}, "measured": ["Measured at 173 K: a = 6.657 Å, b = 7.978 Å, c = 14.327 Å, α = 85.89°, β = 83.38° and γ = 66.60° (Inorganic Chemistry, 2008; COD 4306439). The relaxed volume is 5.0% smaller. In the measured cell, the relaxed fractional coordinates put every atom but H within 0.13 Å of its measured place, and every H within 0.25 Å. A measured place of H is often rough, above all where it was found with X-rays, which hardly see H and put it too near the atom that it is bonded to."], "notes_on_the_results": {"notes": ["DFT reaches this structure both by itself and after a learned potential has taken the relaxation's first steps. No distortion of lower symmetry was looked for, except any that an order of spins or orbitals brings, so the crystal may be unstable against one.", "Its volume ends 5% smaller than in the measured structure from which it began. The calculation leaves out thermal and zero-point expansion.", "The strongest bonds, judged by their lengths, form separate C₇H₃N₄S₃F₂ and AsF₆ groups, and the shortest contact between those is H–F at 2.36 Å. Between atoms other than H it is F–F at 2.64 Å.", "The formation energy is relative to graphite, H₂ molecules, grey As, N₂ molecules, orthorhombic S₈ and F₂ molecules.", "No moments survive from a start with parallel spins.", "The band gap is indirect, from the zone-boundary point k = (0, 0.5, 0.5) to Γ. The least direct gap lies at a point near k = (0.05, 0.39, 0.11). Here k is in the reciprocal axes of the conventional cell.", "In our tests on crystals of molecules, so narrow a gap in r²SCAN+rVV10 was typically 25 to 40% narrower than HSE06's, which may itself be too narrow."]}, "run_times": {"relaxation_and_ground_state": ["The learned potential PET-MAD, first guess at the structure, which DFT may not use (52 atoms): 50 s on 4 vCPUs (AMD EPYC).", "r²SCAN+rVV10 single point, 2 runs (52 atoms, 18 k-points, spin-polarised): 15 to 24 s each on 16 vCPUs.", "r²SCAN+rVV10 relaxation, 4 runs (52 atoms): from 15 s (12 k-points, 8 steps) to 91 s (18 k-points, 15 steps) on 16 vCPUs, summing to 2.7 min.", "r²SCAN+rVV10 single point with band energies, 3 runs (52 atoms, 18 k-points): from 13 s (bands at 15 k-points) to 38 s (bands at 88 k-points) on 16 vCPUs, summing to 74 s.", "Together these used 77 vCPU-minutes."]}}